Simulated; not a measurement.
{"formula": "BaZr(BO3)2", "space_group": "R-3c", "property": "quasiparticle band gap", "method": {"name": "G₀W₀ from r²SCAN, without phonons or spin–orbit coupling, but for the values that name the coupling", "program": "dft", "known_error": "In our tests on 47 oxides of early transition metals, G₀W₀ from r²SCAN was nearly always too wide: by 0.3 eV on average against ten band gaps, and by 1.2 against 37 edges of absorption. With Ti, V or Cr that is probably partly because our basis is incomplete."}, "notes": ["For the gap with spin–orbit coupling, each band edge is moved as the coupling moves it in r²SCAN.", "Excitons absorb light below this gap: by some tens of meV in a covalent semiconductor, by up to several tenths of an eV in an oxide, and by 1 to 4 eV where molecular ions or separate groups, such as NO₂⁻ or VO₄³⁻, hold them.", "The DFT code gives the quasiparticle levels, and our own scripts extrapolate them in plane waves and k-points and interpolate them onto a denser mesh of k-points.", "Coordinates of k are in the reciprocal axes of the conventional cell."], "caution": "Some of these results are doubtful; see the notes after them.", "structure": {"cell": {"a": 5.173, "c": 34.048}, "sites": [["Ba", "6a", 0, 0, 0.25], ["Zr", "6b", 0, 0, 0], ["B", "12c", 0, 0, 0.1309], ["O", "36f", 0.0347, 0.459, 0.2968]], "relaxed_in": "r²SCAN", "starting_structure": "a measured one from the Crystallography Open Database"}, "values": {"band_gap_eV": 7.15, "gap_type": "direct, or nearly so", "valence_top_at": "Γ", "conduction_bottom_at": "Γ", "least_direct_gap_eV": 7.15, "numerical_error_eV": 0.09, "quasiparticle_weight_at_valence_top": 0.78, "quasiparticle_weight_at_conduction_bottom": 0.82, "gap_between_the_same_states_in_r²SCAN_eV": 4.86, "gap_between_the_same_states_with_bare_exchange_eV": 15.9, "band_gap_with_spin_orbit_eV": 7.15, "least_direct_gap_with_spin_orbit_eV": 7.15}, "ground_state": {"method": "r²SCAN", "program": "dft", "energy_above_hull_meV_per_atom": 0, "band_gap_eV": 4.86, "magnetic_order": "none"}, "notes_on_the_results": {"notes": ["Other k-points, in another valley or along a flat band, lie so near an edge in energy that whether the gap is direct is too close to tell. Taken at face value, the valence band is 0.05 eV lower at the zone-boundary point k = (0, 0, 1.5) than at Γ.", "On 32 k-points, with the screening and the empty bands cut off at 100 eV, G₀W₀'s gap is an unconverged 6.72 eV. Extrapolating the mesh, from 16 and 32 points, changes that by 0.00 eV. Extrapolating the basis, by runs with harder PAW files and cutoffs of up to 260 eV on a coarser mesh, and by a remainder that is fitted to higher cutoffs in small cells, changes it by +0.42 eV. The numerical error is about ±0.09 eV, mostly from the basis.", "Spin–orbit coupling changes r²SCAN's gap by under 0.02 eV."]}, "run_times": {"this_property": ["G₀W₀@r²SCAN quasiparticle energies with their ground state, 4 runs (20 atoms): from 8 s (4 k-points, 661 bands, 100 eV screening cutoff) to 36 s (4 k-points, 1,330 bands, 165 eV screening cutoff) on 4 vCPUs (AMD EPYC), summing to 77 s.", "G₀W₀@r²SCAN quasiparticle energies with their ground state, 2 runs (20 atoms): 28 s (4 k-points, 2,568 bands, 260 eV screening cutoff) and 49 s (32 k-points, 661 bands, 100 eV screening cutoff) on 16 vCPUs (AMD EPYC).", "r²SCAN+SOC single point with band energies (20 atoms, 49 k-points, with a search for the band edges over many further k-points): 3 s on one H100 GPU.", "Together these used 26 vCPU-minutes and 3 s of an H100."]}}